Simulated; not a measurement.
{"formula": "Na2VO(P2O7)", "space_group": "P4bm", "property": "effective masses", "method": {"name": "r²SCAN+U without spin–orbit coupling or phonons, as the bare bands' conductivity masses, averaged over each edge's carriers at 300 K", "program": "The DFT code and BoltzTraP2 26.3.1"}, "notes": ["A carrier's mass is the harmonic mean over directions.", "The distance to the next band is the least at one k-point, among the states within 0.1 eV of the edge.", "The moments are held in their order, which a real crystal may have lost at 300 K. Another order, even of nearly the same energy, can halve or double a heavy mass.", "Values are capped at 50 mₑ. A heavier mass is only rough, and the interpolation's noise can make it far too light.", "These masses can depend strongly on the U, and with the same U two codes differed by a quarter in one of our tests. Real carriers in such a crystal may hop as small polarons, which are left out.", "The remaining notes are on the crystal's structure and ground state.", "A real form can lie above another if it is made at high pressure or temperature. DFT can also misrank two forms, as r²SCAN puts rutile above anatase, and hcp Co above bcc.", "r²SCAN+U can choose the wrong magnetic order, or give one to a crystal that really has none.", "A U can give moments to a compound with one d electron that really has none, as it does the metal SrVO₃, and VO₂, whose ions really pair."], "caution": "Some of these results are doubtful; see the notes after them.", "structure": {"cell": {"a": 8.251, "c": 4.88}, "sites": [["Na", "4c", 0.1744, 0.6744, 0], ["V", "2a", 0, 0, 0.4469], ["P", "4c", 0.3707, 0.8707, 0.4607], ["O", "2a", 0, 0, 0.7727], ["O", "2b", 0.5, 0, 0.3385], ["O", "4c", 0.3719, 0.8719, 0.7658], ["O", "8d", 0.0772, 0.2127, 0.3236]], "relaxed_in": "r²SCAN+U (U = 1 eV on V)", "starting_structure": "a calculated one from the Materials Project"}, "values": {"electron_mass_mₑ": 23, "electron_masses_by_direction_mₑ": {"in the ab plane": 17, "along c": "over 50"}, "electron_density_of_states_mass_mₑ": 23, "effective_density_of_conduction_states_at_300_K_per_cm3": 2.8e+21, "conduction_bottom_at": "M", "distance_to_the_next_conduction_band_of_its_spin_eV": 0.0, "hole_mass_mₑ": 6.4, "hole_masses_by_direction_mₑ": {"in the ab plane": 4.3, "along c": "over 50"}, "hole_density_of_states_mass_mₑ": 8.4, "effective_density_of_valence_states_at_300_K_per_cm3": 6.1e+20, "valence_top_at": "M", "distance_to_the_next_valence_band_of_its_spin_eV": 1.69}, "ground_state": {"method": "r²SCAN+U", "program": "dft", "energy_above_hull_meV_per_atom": 48, "magnetic_order": "antiferromagnetic"}, "notes_on_the_results": {"notes": ["Electrons, whose edge lies at M: 17.4 mₑ in the ab plane and 59 along c, with a harmonic mean of 22.8. Their density-of-states mass, with all bands and valleys, is 23.1 mₑ. Two bands of one spin meet at the edge, to within 5 meV.", "Holes, whose edge lies at M: 4.31 mₑ in the ab plane and 390 along c, with a harmonic mean of 6.43. Their density-of-states mass, with all bands and valleys, is 8.38 mₑ. At the edge's own wavevector, the next band of its spin lies 2.03 eV lower. Among the states within 0.1 eV of the edge, that vertical distance falls to about 1.69 eV.", "The remaining notes are on the crystal's structure and ground state.", "Another structure of this formula, one from the Materials Project in space group P2_1/c, lies 38 meV per atom below the crystal."], "on_the_method": {"known_error": "We have no test on magnets or on bands as narrow as its electrons' and holes', whose masses depend strongly on the functional and the U, and whose real carriers often hop as small polarons."}}, "run_times": {"this_property": ["r²SCAN+U single point with band energies, 5 runs (26 atoms, 128 k-points, spin-polarised): from 17 s (bands at 1 k-point) to 1.8 min (bands at 320 k-points) on 16 vCPUs (AMD EPYC), summing to 5.7 min.", "BoltzTraP2, band interpolation and Boltzmann transport (26 atoms, 6 bands, 179 irreducible k-points): 4 s on 4 vCPUs (AMD EPYC).", "Together these used 92 vCPU-minutes."]}}